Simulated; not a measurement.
{"series": "Co(CO)3(NO)* → Co(CO)3* + NO* on CoSi(100)", "what_changes": "the layer that covers the face", "about": "These values are gathered from the members' own records, and the series may have further members that aren't given here. A pair of members is compared in the methods that have both. The methods disagree on it if two put it in opposite orders, each by more than any stated margin, and it's otherwise too close to tell if one is within that margin. Signs are counted likewise. A percentage is null where the mean size is within the margin. Agreement between methods doesn't show that they're right.", "quantities": [{"quantity": "the top above the free molecule, in eV", "methods_and_checks": ["Plane-wave PAW DFT. rev-vdW-DF2 made the structures and vibrations, from starts that learned potentials proposed, and r²SCAN+rVV10, optB88-vdW and RPBE are single points on those structures. optB88-vdW is close kin to rev-vdW-DF2, so their agreement shows little. RPBE has no dispersion, so it binds large fragments too weakly, to the slab and to each other. A star marks what is adsorbed. Energies are electronic, with no zero-point energy unless they say so. PET-MAD ran with D3 dispersion. A covered cell keeps its whole layer, and no barrier to getting through that is counted. Against 15 barriers of small molecules on Ru, Rh, Ir and NiAl, derived from measurements (three are those of functionals that match molecular beams, one of them RPBE), the mean absolute error was 0.41 eV (46% of the mean size) in rev-vdW-DF2, 0.50 (55%) in r²SCAN+rVV10, 0.35 (39%) in optB88-vdW and 0.16 (18%) in RPBE. On average rev-vdW-DF2 put the 7 from the gas 0.56 eV (77%) too low, the 5 splittings on the surface 0.29 eV (31%) too low and the 3 recombinations 0.28 eV (22%) too high. In rev-vdW-DF2, 29 differences between them of over 0.2 eV (0.87 on average) were 58% off, and 86% had the right sign. So rev-vdW-DF2 missed our pass mark (0.2 eV and 25%, with differences under 50% off and 85% right in sign). RPBE met it. Trends between faces are barely tested. No measured case had a halogen, a precursor or a large ligand, or was on Mo or a silicide. That check is of clean faces. Among spectators only two values were checked, water's binding among O on Ru and CO's barrier to burning among O on Rh (with 0.44 of a layer, against the measured 0.5), and the mean absolute error was 0.18 eV (20% of the mean size) in rev-vdW-DF2, 0.33 (37%) in r²SCAN+rVV10, 0.18 (21%) in optB88-vdW and 0.27 (30%) in RPBE. These are too few for a pass."], "members": [{"member": "none", "note": "On the lowest proposed path DFT couldn't converge this step's saddle, so the barrier is only an estimate, which may be too high or too low.", "r²SCAN+rVV10": -2.69, "optB88-vdW": -2.15, "RPBE": -0.56}, {"member": "N(CH3)2*, 3 in the cell, or 2.6 a nm²", "note": "On the lowest proposed path DFT found no saddle, and its start relaxed straight to the products. Its own record lists doubts. ", "rev-vdW-DF2": -2.05, "r²SCAN+rVV10": -2.45, "optB88-vdW": -2.09, "RPBE": 0.02}, {"member": "CO*, 4 in the cell, or 3.4 a nm²", "note": "Its own record lists doubts.", "rev-vdW-DF2": -1.49, "r²SCAN+rVV10": -1.82, "optB88-vdW": -1.54, "RPBE": 0.29}, {"member": "I*, 5 in the cell, or 4.3 a nm²", "note": "Its own record lists doubts.", "rev-vdW-DF2": -1.19, "r²SCAN+rVV10": -1.52, "optB88-vdW": -1.26, "RPBE": 0.78}, {"member": "CH3*, 6 in the cell, or 5.1 a nm²", "note": "Its own record lists doubts. ", "rev-vdW-DF2": -1.62, "r²SCAN+rVV10": -1.84, "optB88-vdW": -1.84, "RPBE": 0.64}, {"member": "Cl*, 8 in the cell, or 6.8 a nm²", "note": "Its own record lists doubts. ", "rev-vdW-DF2": -0.05, "r²SCAN+rVV10": -0.63, "optB88-vdW": -0.2, "RPBE": 2.56}, {"member": "H*, 15 in the cell, or 12.8 a nm²", "note": "On the lowest proposed path DFT couldn't converge this step's saddle, so the barrier is only an estimate, which may be too high or too low. Its own record lists doubts. ", "r²SCAN+rVV10": -0.14, "optB88-vdW": 0.09, "RPBE": 2.04}, {"member": "Si*, 16 in the cell, or 13.7 a nm²", "note": "Its own record lists doubts.", "rev-vdW-DF2": -1.36, "r²SCAN+rVV10": -1.55, "optB88-vdW": -1.61}, {"member": "Co*, 24 in the cell, or 20.5 a nm²", "note": "Its own record lists doubts.", "rev-vdW-DF2": -3.54, "optB88-vdW": -3.41, "RPBE": -1.22}]}]}